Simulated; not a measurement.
{"formula": "Cs2Hg2CrBr4", "space_group": "I4/mmm", "property": "Bader charges", "method": {"name": "r²SCAN+rVV10, with Bader's analysis of the density", "program": "our DFT code", "known_error": "In our tests on over 100 crystals, our DFT code's and VASP's mean charges of an element differed by 0.01 e in the median, and by about 0.3 e at most, in perchlorates, where our DFT code's match a calculation with all the electrons."}, "notes": ["A Bader charge is not an oxidation state: in a salt it's usually smaller, and in an alloy it also counts how the atoms share the space.", "Our own script averages the atoms' charges, and gives any maximum of the density on a bond between two like atoms of a non-metal or metalloid to those atoms.", "The values leave out spin–orbit coupling.", "The remaining notes are on the crystal's structure and ground state.", "Without a U, the gap in r²SCAN+rVV10 of a compound with moments on an open d shell can be several times too narrow.", "r²SCAN+rVV10 can choose the wrong magnetic order, or give one to a crystal that really has none."], "values": {"mean_charges_e": {"Cs": 0.84, "Hg": -0.04, "Cr": 1.21, "Br": -0.7}, "mean_basin_volumes_Å3": {"Cs": 36.2, "Hg": 35.2, "Cr": 12.6, "Br": 35.6}}, "structure": {"cell": {"a": 8.074, "c": 9.134}, "sites": [["Cs", "4d", 0, 0.5, 0.25], ["Hg", "4e", 0, 0, 0.3245], ["Cr", "2a", 0, 0, 0], ["Br", "8h", 0.2218, 0.2218, 0]], "relaxed_in": "r²SCAN+rVV10", "starting_structure": "a calculated one from the Alexandria database"}, "ground_state": {"method": "r²SCAN+rVV10", "program": "our DFT code", "energy_above_hull_meV_per_atom": 30, "magnetic_order": "antiferromagnetic"}, "run_times": {"this_property": ["Our DFT code, r²SCAN+rVV10 single point with Bader charges (36 atoms, 64 k-points, spin-polarised): 3.3 min on 16 vCPUs (Intel Xeon)."]}}